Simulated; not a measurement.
{"formula": "C7H7N3O", "space_group": "P2_1/c", "property": "relaxed structure and formation energy", "method": {"name": "r²SCAN+rVV10", "program": "dft", "known_error": "On molecular and organic crystals with hydrogen in our tests, none with a Hubbard U, it put 14 formation energies 0.1 eV per atom below their measured enthalpies, and made volumes 5% too small, on average. Its competing phases and elements may have used any of our builds. Put on one zero, their energies agreed within 0.13 meV per atom in nine of ten, but about one magnetic run in fifty ended in another state."}, "notes": ["The hull is built from a list of measured and predicted phases of these elements, in the same method. Most of those were relaxed by a learned potential and then loosely by DFT, which in a few left the potential's cell as it was.", "The formation energy leaves out zero-point energy, which matters with so much hydrogen.", "The cohesive energy is relative to free atoms, and not to free molecules.", "An organic compound can lie far above the hull and still keep, since its bonds change only over high barriers.", "The groups are judged by their atoms' distances, and leave out bonds to metals.", "A label such as C1 counts that element's sites, in the structure's order.", "The formation energy is relative to graphite, H₂ molecules, O₂ molecules and N₂ molecules.", "Our list of phases has no other structure of this formula, so none was compared.", "In a crystal of molecules, the gap in r²SCAN+rVV10 was typically 35 to 45% narrower than by G₀W₀ in our tests."], "structure": {"cell": {"a": 7.197, "b": 9.855, "c": 9.073, "beta": 94.06}, "sites": [["C", "4e", 0.0833, 0.0246, 0.176], ["C", "4e", 0.214, 0.5099, 0.9415], ["C", "4e", 0.2305, 0.6494, 0.963], ["C", "4e", 0.2733, 0.085, 0.5504], ["C", "4e", 0.3111, 0.6906, 0.0984], ["C", "4e", 0.3547, 0.042, 0.687], ["C", "4e", 0.3727, 0.5963, 0.2084], ["H", "4e", 0.0269, 0.5944, 0.3631], ["H", "4e", 0.0249, 0.5771, 0.6844], ["H", "4e", 0.1832, 0.7212, 0.8782], ["H", "4e", 0.249, 0.1164, 0.0517], ["H", "4e", 0.3272, 0.7015, 0.6193], ["H", "4e", 0.4007, 0.1138, 0.7721], ["H", "4e", 0.4367, 0.6332, 0.3125], ["O", "4e", 0.2297, 0.0215, 0.084], ["N", "4e", 0.1448, 0.0673, 0.326], ["N", "4e", 0.1613, 0.1995, 0.3594], ["N", "4e", 0.2371, 0.2121, 0.493]], "relaxed_in": "r²SCAN+rVV10", "before_relaxation": {"source": "a measured one from the Crystallography Open Database", "space_group": "P2_1/c", "cell": {"a": 7.503, "b": 9.923, "c": 9.413, "beta": 95.39}, "sites": [["C", "4e", 0.0792, 0.026, 0.184], ["C", "4e", 0.2143, 0.5074, 0.9416], ["C", "4e", 0.2369, 0.6453, 0.9618], ["C", "4e", 0.2676, 0.0856, 0.5475], ["C", "4e", 0.3164, 0.6851, 0.0914], ["C", "4e", 0.3483, 0.0428, 0.6791], ["C", "4e", 0.372, 0.5923, 0.1987], ["H", "4e", 0.0117, 0.5887, 0.3552], ["H", "4e", 0.0246, 0.5624, 0.6874], ["H", "4e", 0.1998, 0.7071, 0.8909], ["H", "4e", 0.2316, 0.0967, 0.0636], ["H", "4e", 0.3343, 0.7234, 0.609], ["H", "4e", 0.3846, 0.1041, 0.7508], ["H", "4e", 0.4263, 0.6237, 0.2853], ["O", "4e", 0.2161, 0.0214, 0.0961], ["N", "4e", 0.1437, 0.0682, 0.3297], ["N", "4e", 0.1533, 0.1997, 0.3637], ["N", "4e", 0.2261, 0.212, 0.4938]]}}, "values": {"formation_energy_eV_per_atom": -0.073, "energy_above_hull_meV_per_atom": 264, "cohesive_energy_eV_per_atom": 4.94, "band_gap_eV": 3.35, "gap_is_direct": true, "least_direct_gap_eV": 3.35, "density_g_per_cm3": 1.54, "volume_Å3_per_atom": 8.91, "magnetic_order": "none", "covalent_groups_of_non_metals_per_formula_unit": {"C7H7N3O": 1}, "dimensions_of_bonding": 0, "is_polar": false, "nearest_neighbours_Å": {"H–O": 0.99, "C–H": 1.08, "N–N": 1.3, "C–N": 1.36}, "neighbours": {"C1": "2 H at 1.09 Å (109° apart), 1 O at 1.39 Å and 1 N at 1.46 Å (O–C–N 112°)", "C2 and C4": "1 N at 1.36 to 1.37 Å and 2 C at 1.39 to 1.40 Å", "C3, C5, C6 and C7": "1 H at 1.08 Å and 2 C at 1.38 to 1.41 Å (C–C–C 116 to 122°)", "H1, H2, H3, H5, H6 and H7": "1 C at 1.08 to 1.09 Å", "H4": "1 O at 0.99 Å, facing 1 N at 1.77 Å (O–H···N 169°)", "O": "1 H at 0.99 Å and 1 C at 1.39 Å", "N1": "1 N at 1.34 Å and 2 C at 1.36 and 1.46 Å", "N2": "2 N at 1.30 and 1.34 Å (109° apart)", "N3": "1 N at 1.30 Å and 1 C at 1.37 Å (N–N–C 109°)"}, "lowest_mixture_of_other_formulas": [{"formula": "C", "share_of_atoms": 0.333}, {"formula": "NH4CH2O2N", "space_group": "Ibam", "share_of_atoms": 0.306, "formation_energy_eV_per_atom": -0.731, "structure_is_from": "the Materials Project"}, {"formula": "NH3", "space_group": "P2_13", "share_of_atoms": 0.222, "formation_energy_eV_per_atom": -0.365, "structure_is_from": "the Materials Project"}, {"formula": "C3H6N6", "space_group": "P2_1/c", "share_of_atoms": 0.139, "formation_energy_eV_per_atom": -0.23}], "energy_above_that_mixture_meV_per_atom": 264}, "measured": ["Measured at an unlisted temperature: a = 7.503 Å, b = 9.923 Å, c = 9.413 Å and β = 95.39° (Chen et al., Chemical communications (Cambridge, England), 2012; COD 7112530). The relaxed volume is 8.0% smaller. In the measured cell, the relaxed fractional coordinates put every atom but H within 0.16 Å of its measured place, and every H within 0.28 Å. A measured place of H is often rough, above all where it was found with X-rays, which hardly see H and put it too near the atom that it is bonded to."], "notes_on_the_results": {"notes": ["DFT reaches this structure both by itself and after a learned potential has taken the relaxation's first steps. No distortion of lower symmetry was looked for, except any that an order of spins or orbitals brings, so the crystal may be unstable against one.", "Its volume ends 8% smaller than in the measured structure from which it began. The calculation leaves out thermal and zero-point expansion.", "The strongest bonds, judged by their lengths, form separate C₇H₇ON₃ groups, and the shortest contact between those is H–N at 1.77 Å. Between atoms other than H it is O–N at 2.75 Å.", "No moments survive from a start with parallel spins.", "The band gap is direct, at the zone-boundary point k = (0.5, 0, 0). Here k is in the reciprocal axes of the conventional cell."]}, "run_times": {"relaxation_and_ground_state": ["The learned potential PET-MAD, first guess at the structure, which DFT may not use (72 atoms): 32 s on 4 vCPUs (AMD EPYC).", "r²SCAN+rVV10 single point, 2 runs (72 atoms, 16 k-points, spin-polarised): 14 to 15 s each on 16 vCPUs (AMD EPYC).", "r²SCAN+rVV10 relaxation, 5 runs (72 atoms): from 11 s (16 k-points, 2 steps) to 36 s (16 k-points, 15 steps) on 16 vCPUs (AMD EPYC), summing to 1.8 min.", "r²SCAN+rVV10 single point with band energies, 3 runs (72 atoms, 16 k-points): from 9 s (bands at 9 k-points) to 22 s (bands at 69 k-points) on 16 vCPUs (AMD EPYC), summing to 43 s.", "Together these used 50 vCPU-minutes."]}}